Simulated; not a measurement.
{"formula": "BaGeSiS4", "space_group": "P2_1/m", "property": "point defect", "of": {"defect": "Ge on Ba's site"}, "method": {"name": "r²SCAN+rVV10 supercell at one k-point, searched from several starting structures in PBEsol, corrected for its size, and set against HSE06's band edges", "program": "VASP 6.6.1, with our DFT code for the band edges and the permittivity, and pydefect 0.10.1 for the correction", "known_error": "This sort of defect wasn't checked systematically, but donors' levels deeper than 0.1 eV were 0.4 eV from measured ones on average, and anion vacancies' 0.6 eV; formation energies were 0.5 eV off for Schottky and Frenkel pairs, nearly all in halides, and a like calculation of neutral oxygen vacancies was 0.8 eV off."}, "notes": ["Charges from +2 to −2 were calculated, in a supercell of 56 atoms whose images lie 11.0 Å apart. There, at one k-point, VASP relaxed 17 defect structures with PBEsol, and then, with r²SCAN+rVV10, the best at each charge that the defect held. A relaxation stops, often at its first step in the second functional, once it is predicted to gain under 4 meV more in the first or 8 meV in the second, and that gain is counted. One that runs out of steps may have up to 50 meV left. The size correction (after Kumagai and Oba) uses a static permittivity of 7.6 to 13.4 by axis.", "The remaining notes are on the crystal's structure and ground state.", "The gap in r²SCAN+rVV10 is typically 20 to 30% too narrow, by our tests."], "caution": "Some of these results are doubtful; see the notes after them.", "values": {"stable_charges": null, "transition_levels": null, "formation_energy_with_fermi_level_at_valence_band_top_eV": null, "formation_energy_with_fermi_level_in_mid_gap_eV": null}, "structure": {"cell": {"a": 7.4, "b": 6.544, "c": 7.726, "beta": 108.05}, "sites": [["Ba", "2e", 0.0119, 0.25, 0.2468], ["Ge", "2e", 0.4877, 0.25, 0.2361], ["Si", "2e", 0.3089, 0.25, 0.7722], ["S", "2e", 0.0718, 0.25, 0.8645], ["S", "2e", 0.585, 0.25, 0.9694], ["S", "4f", 0.2857, 0.5049, 0.5933]], "relaxed_in": "r²SCAN+rVV10", "starting_structure": "a calculated one from the Alexandria database"}, "ground_state": {"method": "r²SCAN+rVV10", "program": "our DFT code", "energy_above_hull_meV_per_atom": 30, "magnetic_order": "none"}, "notes_on_the_results": {"notes": ["The band edges are HSE06's, by our DFT code, 3.4 eV apart. Aligned by the mean electrostatic potential, HSE06's valence-band top lies 0.39 eV below r²SCAN+rVV10's, and its conduction-band bottom 0.25 eV above r²SCAN+rVV10's, whose gap is 2.76 eV with the supercell's settings. Unless it is said below, a deep level stays put while those edges move, so its depth changes by that edge's shift.", "The defect's levels aren't settled, since at a charge of −2 the whole cell rearranged. Started from the same rearrangement, the perfect supercell gains nothing that matters in PBEsol, so the rearrangement is the defect's own, and reaches too far for this cell.", "The study goes on without counting those runs of the defect, so none of the numbers below is settled. As the Fermi level rises through the gap, the defect's charge goes from 0 to −1. (0/−1) lies 2.61 eV above the valence-band top and 0.79 eV below the conduction-band bottom.", "At a charge of 0, it has 5 S at 2.42 to 3.28 Å, where Ba had 8 S at 3.12 to 3.39 Å and 1 Ge at 3.55 Å, and lies 1.0 Å off the site, and one Ge atom has moved 0.8 Å off its site. At a charge of −1, with one unpaired electron and 59% of the atoms' spin on one Ge, it has 5 S at 2.53 to 3.39 Å, where Ba had 8 S at 3.12 to 3.39 Å and 1 Ge at 3.55 Å, and lies 0.8 Å off the site.", "Formation energy, not settled: 0.89 eV with the Fermi level in mid-gap (0.89 eV at the valence-band top and 0.10 eV at the conduction-band bottom), under the conditions of growth that favour the defect most, with chemical potentials, counted from the elements at 0 K, of 0.00 eV for Ge and −4.89 eV for Ba, in equilibrium with elemental Ge, solid BaGe₂S₅ from the Materials Project and solid BaSi₂S₅ (structure by analogy). These energies put the crystal 30 meV per atom above its competing phases, so the chemical potentials are those at which those phases coexist.", "At a charge of −1 the defect can capture a hole from the valence-band top, which frees 2.61 eV. Its luminescence isn't settled, since its levels aren't, so these numbers are only for information. The atoms then move, by 11.1 amu^½ Å in mass-weighted distance, and give 0.69 eV to phonons, so the emission peaks at 1.92 eV. Of that relaxation, 0.17 eV is the correction for the cell's size, mostly for the ions' polarisation beyond it. The motion and its forces are only those within the cell. By the forces that set off that motion, the phonons' mean energy is 17 meV, and so the Huang–Rhys factor is 40. That makes the band 0.26 eV wide at half its height in the cold, and 0.45 eV at 300 K. The two states' parabolas cross 1.3 eV up, which is the classical barrier to capture without light. Any error in HSE06's gap passes into these energies.", "At a charge of −2 at least one starting structure didn't settle, or rearranged the whole cell, and is left out.", "These further numbers aren't settled. A state at a charge of +1 isn't counted, since a carrier is too loosely held for this method to be trusted on its energy. Another state at a charge of −2 isn't counted, since the whole cell rearranged. If they are counted, then by r²SCAN+rVV10's own states, at +2, +1, 0, −1 and −2, (+1/0) lies 0.01 eV above the valence-band top, and (−1/−2) lies 0.78 eV below the conduction-band bottom. A carrier in a wide orbital is counted from its band edge there, and moves with it from r²SCAN to HSE06. The energy of so spread a hole depends on the cell. At its one k-point, the perfect crystal's highest filled level lies 0.07 eV below the valence-band top.", "Places off the site weren't searched at a charge of +2, and so small an ion may lie lower at one. Only the nearest neighbours are listed, so longer bonds may be left out."]}, "run_times": {"this_property": ["Our DFT code, r²SCAN single point (14 atoms, 24 k-points): 8 s on 4 vCPUs (Intel Xeon).", "Our DFT code, r²SCAN single point (14 atoms, 120 k-points): 7 s on 16 vCPUs (Intel Xeon).", "Our DFT code, r²SCAN single point with band energies, 2 runs (14 atoms, 24 k-points): 7 s (bands at 40 k-points) and 20 s (bands at 85 k-points) on 16 vCPUs (Intel Xeon).", "Our DFT code, r²SCAN single point with band energies, 3 runs (14 atoms): from 15 s (24 k-points, bands at 20 k-points) to 22 s (24 k-points, bands at 36 k-points) on 4 vCPUs (Intel Xeon), summing to 54 s.", "Our DFT code, HSE06 single point with band energies (14 atoms, 24 k-points, bands at 4 k-points): 6.1 min on 16 vCPUs (Intel Xeon).", "Our DFT code, r²SCAN DFPT Γ-point phonons, permittivity and Born charges with their ground state (14 atoms, 40 k-points, 144-point k-mesh for the field's response in a reduced basis): 6.1 min on 16 vCPUs (Intel Xeon).", "pydefect, finite-size charge corrections, 18 runs: 2 to 4 s each on 4 vCPUs (Intel Xeon), summing to 44 s.", "Its runs, timed or not, include those on the perfect crystal, and any on an element, but not those behind its hull of competing phases."]}}